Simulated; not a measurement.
{"material": "GdSi on InAlP₂(001)", "family": "semiconductors under one contact", "design": {"semiconductor": "InAlP2", "face": "(001)", "contact": "GdSi"}, "name": "GdSi on InAlP₂(001)", "semiconductor": "InAlP2", "semiconductor_face": "(001)", "contact": "GdSi", "contact_structure": "FeB type", "contact_space_group": "Pnma", "spin": "none, so any magnetic order is left out", "terminating_element": null, "segregated_element": null, "method": "Periodic cells of alternating semiconductor and contact, each with two interfaces and its own orientation of the contact, which takes the strain. The learned potential PET-MAD chose each cell's endings and arrangement. Our DFT code then relaxed all but the semiconductor's middle in r²SCAN (PAW, 480 eV). A barrier joins r²SCAN's Fermi level to the bulk's HSE06 band edges through the electrostatic potential in that middle, with spin–orbit coupling in the valence edge. It and the interface energy are means of the cell's two interfaces. The interface energy is against the bulk semiconductor and the strained contact, whose strain energy is the learned potential's, at the chemical potentials given, which are in the middle of any range that is left free, and against the pure element for any added atoms. That with no reservoir has each cell at the potentials that favour it least, of those that the two crystals allow with the difference between the two mixed elements held as given. A relaxation has settled once its forces are under 0.12 eV/Å and the next step promises under 0.03 eV, or once they are under 0.35 eV/Å and two steps have gained under 0.03 eV.", "check_against_measurements": {"summary": "The calculated electron barriers were compared with 84 published values, for cleanly laid metals and a few silicides on 16 semiconductors, and their difference between two semiconductors under one contact was 0.42 eV off (root mean square), or 0.38 eV without two partly finished cases. Diamond, SiC, GaN and ZnO were then set aside, as their barriers had been 0.6 to 1.2 eV off in separate checks of changing the contact, and on the other eleven it was 0.30 eV off, against 0.58 eV for predicting none, with barriers that were 0.16 eV too low on average, and nearly 0.4 eV on ZnS, ZnTe and CdTe. The difference between two contacts on one III–V crystal was worse than predicting none, and so was that between two nitrides or other such compounds on Si or Ge. On Ge, counting a later comparison, six of the seven contacts that were calculated under 0.35 eV measure 0.49 to 0.60. The ordered alloys, InAs, GaSb, AlSb, AlP, BP, BAs, BeTe, CdSe, the polar faces of CdS, compound contacts on any of these but Si and Ge, hole barriers, interface energies and the effect of changing the face are unchecked.", "properties": {"electron barrier": {"bar": "missed, with an error in a change of 0.42 eV, against a bar of 0.40 and 1.50 for predicting no change, once two partly finished cases are counted", "least_change_taken_as_resolved": "0.45 eV"}}, "failed": {"a barrier's change between two contacts on one III–V crystal": "an error in a change of 0.22 eV, against a bar of 0.40 and 0.17 for predicting no change", "a barrier's change between two nitrides or other such compounds on Si or Ge": "an error in a change of 0.36 eV, against a bar of 0.40 and 0.26 for predicting no change"}}, "known_limit": "Where our DFT code holds a lanthanide's 4f shell in the core, it uses pslibrary's PAW files with an added f projector. That projector was set by agreement with VASP, so a repeat in VASP isn't wholly independent.", "notes": ["the 4f electrons of Gd are held in the core, as for a trivalent atom", "every interface is clean and at 0 K; the search lets the outer 3 to 4 Å of each crystal mix, which for a reactive metal can take up most or all of the contact, as that may be only 11 Å thick", "the search is short and can miss the lowest arrangement, and the barriers have no image lowering or band bending", "the k-mesh is shifted to leave out the zone's centre, so states at a band's very edge aren't sampled; a negative barrier means that the Fermi level lies in the band, and its size is rough", "VASP supplied the band edges' small steps from the k-mesh to the true extrema, and the spin–orbit shift", "the learned potential was given Y in place of Gd", "the two mixed elements' chemical potentials differ as the energies of formation of InP and AlP do, or as nearly as the contact allows", "InAlP₂ is an ordered crystal, which stands for the alloy with equal parts"], "caution": "Some of these results are doubtful; see the notes after them.", "electron_barrier_eV": 1.08, "hole_barrier_eV": 1.15, "hse06_band_gap_eV": 2.23, "interface_energy_J_per_m2": -0.43, "interface_energy_with_no_reservoir_J_per_m2": 0.52, "values_are": "means over the cells", "cells_without_a_result": 0, "barrier_standard_error_eV": 0.11, "barrier_standard_error_is": "from these cells' scatter", "chemical_potentials_against_the_elements_eV": {"In": -0.36, "Al": -1.1, "P": -0.36, "Gd": -0.91, "Si": -0.91}, "cells": [{"contact_face": "(001)", "contact_strains_percent": [4.0, 0.2], "area_angstrom2": 64.4, "formula": "Al15Gd22In16P36Si16", "electron_barrier_eV": 0.93, "hole_barrier_eV": 1.3, "interface_energy_J_per_m2": -0.7, "rough_electron_barriers_at_the_semiconductors_upper_and_lower_faces_from_the_field_in_its_middle_eV": [0.71, 1.14], "k_mesh": [4, 4, 1], "largest_force_eV_per_angstrom": 0.081, "relaxation_settled": true, "thickest_mixed_layer_angstrom": 2.5, "contact_atoms": 38, "contact_atoms_over_3.6_angstrom_from_the_semiconductors": 20, "structure_from_the_learned_potential": {"lattice_angstrom": [[8.024, 0.0, 0.0], [0.0, 8.024, 0.0], [-3.774, 1.683, 37.668]], "species": ["Si", "Si", "Gd", "Gd", "Si", "Si", "Gd", "Gd", "P", "P", "Gd", "Gd", "P", "P", "Gd", "In", "In", "In", "In", "P", "P", "P", "P", "Al", "Al", "Al", "Al", "P", "P", "P", "P", "In", "In", "In", "In", "P", "P", "P", "P", "Al", "Al", "Al", "Al", "P", "P", "P", "P", "In", "In", "In", "In", "P", "P", "P", "P", "Al", "Al", "Al", "Al", "P", "P", "P", "P", "In", "In", "In", "In", "P", "P", "P", "P", "Al", "Al", "Gd", "Al", "P", "P", "Gd", "Gd", "P", "P", "Gd", "Gd", "Si", "Si", "Gd", "Gd", "Si", "Si", "Si", "Si", "Gd", "Gd", "Gd", "Gd", "Si", "Si", "Si", "Si", "Gd", "Gd", "Gd", "Gd", "Si", "Si"], "cartesian_positions_angstrom": [[6.033, 3.327, -15.664], [2.011, 3.328, -15.664], [4.024, 5.539, -15.663], [0.012, 5.56, -15.61], [4.024, 2.708, -14.47], [0.011, 2.673, -14.425], [5.961, 0.392, -13.881], [2.075, 0.392, -13.882], [4.02, 6.459, -13.128], [0.008, 6.547, -13.065], [6.012, 4.446, -12.702], [2.03, 4.445, -12.701], [4.021, 2.218, -12.311], [0.011, 2.224, -12.229], [0.008, 7.894, -10.608], [2.188, 5.873, -9.892], [5.841, 5.879, -9.895], [5.929, 2.879, -9.807], [2.095, 2.881, -9.798], [8.024, 1.941, -8.462], [4.015, 2.008, -8.33], [0.002, 6.056, -8.319], [4.016, 5.965, -8.146], [8.025, 4.011, -7.055], [4.015, 0.008, -7.005], [0.004, 8.019, -6.981], [4.016, 3.952, -6.922], [6.017, 0.016, -5.701], [6.055, 3.997, -5.695], [2.014, 0.016, -5.701], [1.976, 3.997, -5.697], [6.018, 6.018, -4.14], [6.018, 2.006, -4.14], [2.006, 6.018, -4.14], [2.006, 2.006, -4.14], [0.0, 6.018, -2.588], [0.0, 2.006, -2.588], [4.012, 6.018, -2.588], [4.012, 2.006, -2.588], [0.0, 0.0, -1.294], [8.024, 4.012, -1.294], [4.012, 8.024, -1.294], [4.012, 4.012, -1.294], [6.018, 0.0, 0.0], [6.018, 4.012, 0.0], [2.006, 0.0, 0.0], [2.006, 4.012, 0.0], [6.018, 6.018, 1.552], [6.018, 2.006, 1.552], [2.006, 6.018, 1.552], [2.006, 2.006, 1.552], [0.0, 6.018, 3.104], [0.0, 2.006, 3.104], [4.012, 6.018, 3.104], [4.012, 2.006, 3.104], [0.0, 0.0, 4.398], [8.024, 4.012, 4.398], [4.012, 8.024, 4.398], [4.012, 4.012, 4.398], [6.015, 0.15, 5.735], [6.015, 3.899, 5.682], [2.01, 0.079, 5.708], [2.008, 3.9, 5.688], [6.021, 6.018, 6.98], [1.92, 6.008, 7.039], [1.995, 1.985, 7.429], [6.011, 2.098, 7.532], [4.054, 5.973, 8.595], [7.936, 5.831, 8.634], [0.036, 2.096, 9.143], [3.924, 2.21, 9.155], [4.011, 7.957, 9.87], [0.039, 7.842, 9.858], [1.964, 4.829, 10.131], [5.628, 5.196, 10.388], [2.047, 7.46, 11.115], [6.038, 7.572, 11.133], [6.323, 2.356, 11.794], [2.286, 1.988, 12.141], [4.17, 4.295, 12.314], [0.385, 4.228, 12.439], [6.314, 6.037, 13.464], [2.264, 6.106, 13.533], [4.295, 0.41, 13.657], [0.226, 0.41, 13.677], [4.287, 3.221, 14.93], [0.252, 3.197, 14.973], [6.26, 1.013, 15.014], [2.254, 0.984, 15.038], [6.271, 4.993, 16.336], [2.263, 4.984, 16.371], [4.282, 7.236, 16.426], [0.24, 7.241, 16.436], [6.258, 2.106, 17.795], [2.261, 2.109, 17.806], [4.263, 4.361, 17.799], [0.249, 4.361, 17.807], [4.262, 0.354, 19.23], [0.247, 0.359, 19.215], [6.264, 6.096, 19.245], [2.262, 6.096, 19.25], [4.261, 3.195, 20.597], [0.246, 3.198, 20.587], [6.263, 0.989, 20.684], [2.254, 0.99, 20.686]]}, "structure_relaxed_in_r2scan": {"lattice_angstrom": [[8.024, 0.0, 0.0], [0.0, 8.024, 0.0], [-3.778, 1.672, 37.784]], "species": ["Si", "Si", "Gd", "Gd", "Si", "Si", "Gd", "Gd", "P", "P", "Gd", "Gd", "P", "P", "Gd", "In", "In", "In", "In", "P", "P", "P", "P", "Al", "Al", "Al", "Al", "P", "P", "P", "P", "In", "In", "In", "In", "P", "P", "P", "P", "Al", "Al", "Al", "Al", "P", "P", "P", "P", "In", "In", "In", "In", "P", "P", "P", "P", "Al", "Al", "Al", "Al", "P", "P", "P", "P", "In", "In", "In", "In", "P", "P", "P", "P", "Al", "Al", "Gd", "Al", "P", "P", "Gd", "Gd", "P", "P", "Gd", "Gd", "Si", "Si", "Gd", "Gd", "Si", "Si", "Si", "Si", "Gd", "Gd", "Gd", "Gd", "Si", "Si", "Si", "Si", "Gd", "Gd", "Gd", "Gd", "Si", "Si"], "cartesian_positions_angstrom": [[6.026, 3.334, -15.721], [2.015, 3.335, -15.726], [4.02, 5.539, -15.704], [0.009, 5.564, -15.657], [4.02, 2.736, -14.469], [0.008, 2.697, -14.43], [5.946, 0.421, -13.86], [2.092, 0.418, -13.861], [4.019, 6.451, -13.156], [0.006, 6.537, -13.093], [6.01, 4.439, -12.714], [2.027, 4.439, -12.716], [4.018, 2.2, -12.3], [0.004, 2.222, -12.235], [0.006, 7.815, -10.616], [2.204, 5.889, -9.88], [5.826, 5.894, -9.88], [5.934, 2.892, -9.821], [2.093, 2.889, -9.822], [8.025, 1.965, -8.462], [4.014, 2.016, -8.343], [0.003, 6.041, -8.297], [4.015, 5.974, -8.131], [8.026, 4.008, -7.046], [4.014, 0.022, -7.004], [0.002, 8.024, -6.99], [4.014, 3.95, -6.925], [6.019, 0.017, -5.693], [6.05, 3.995, -5.684], [2.009, 0.017, -5.693], [1.977, 3.995, -5.684], [6.018, 6.018, -4.14], [6.018, 2.006, -4.14], [2.006, 6.018, -4.14], [2.006, 2.006, -4.14], [0.0, 6.018, -2.588], [0.0, 2.006, -2.588], [4.012, 6.018, -2.588], [4.012, 2.006, -2.588], [0.0, 0.0, -1.294], [8.024, 4.012, -1.294], [4.012, 8.024, -1.294], [4.012, 4.012, -1.294], [6.018, 0.0, 0.0], [6.018, 4.012, 0.0], [2.006, 0.0, 0.0], [2.006, 4.012, 0.0], [6.018, 6.018, 1.552], [6.018, 2.006, 1.552], [2.006, 6.018, 1.552], [2.006, 2.006, 1.552], [0.0, 6.018, 3.104], [0.0, 2.006, 3.104], [4.012, 6.018, 3.104], [4.012, 2.006, 3.104], [0.0, 0.0, 4.398], [8.024, 4.012, 4.398], [4.012, 8.024, 4.398], [4.012, 4.012, 4.398], [6.015, 0.152, 5.726], [6.016, 3.908, 5.678], [2.013, 0.083, 5.696], [2.009, 3.908, 5.686], [6.039, 6.025, 6.985], [1.962, 6.012, 7.038], [1.991, 1.987, 7.418], [6.015, 2.098, 7.515], [4.089, 5.95, 8.606], [7.968, 5.86, 8.592], [0.035, 2.095, 9.106], [3.935, 2.177, 9.098], [4.023, 7.944, 9.84], [0.047, 7.844, 9.821], [1.959, 4.776, 10.134], [5.639, 5.173, 10.414], [2.048, 7.448, 11.035], [6.044, 7.551, 11.08], [6.304, 2.336, 11.799], [2.264, 1.966, 12.139], [4.147, 4.281, 12.35], [0.363, 4.229, 12.451], [6.288, 6.038, 13.444], [2.263, 6.134, 13.503], [4.261, 0.438, 13.673], [0.208, 0.434, 13.674], [4.275, 3.219, 14.955], [0.231, 3.193, 15.008], [6.256, 1.009, 15.034], [2.247, 0.968, 15.068], [6.26, 4.99, 16.362], [2.245, 4.985, 16.394], [4.268, 7.247, 16.456], [0.234, 7.251, 16.463], [6.259, 2.16, 17.85], [2.249, 2.169, 17.856], [4.259, 4.374, 17.87], [0.253, 4.38, 17.89], [4.253, 0.384, 19.246], [0.25, 0.396, 19.234], [6.245, 6.132, 19.296], [2.266, 6.127, 19.301], [4.258, 3.187, 20.661], [0.243, 3.179, 20.67], [6.257, 0.96, 20.76], [2.253, 0.96, 20.764]]}}, {"contact_face": "(100)", "contact_strains_percent": [4.6, 4.0], "area_angstrom2": 96.6, "formula": "Al24Gd42In24P53Si32", "electron_barrier_eV": 1.3, "hole_barrier_eV": 0.93, "interface_energy_J_per_m2": -0.46, "rough_electron_barriers_at_the_semiconductors_upper_and_lower_faces_from_the_field_in_its_middle_eV": [1.23, 1.37], "k_mesh": [4, 2, 1], "largest_force_eV_per_angstrom": 0.084, "relaxation_settled": true, "thickest_mixed_layer_angstrom": 2.0, "contact_atoms": 74, "contact_atoms_over_3.6_angstrom_from_the_semiconductors": 56, "structure_from_the_learned_potential": {"lattice_angstrom": [[8.024, 0.0, 0.0], [0.0, 12.035, 0.0], [-3.81, -1.739, 42.509]], "species": ["Si", "Si", "Si", "Si", "Si", "Si", "Si", "Si", "Gd", "Gd", "Gd", "Gd", "Gd", "Gd", "Gd", "Gd", "P", "P", "P", "P", "In", "P", "Gd", "Gd", "In", "In", "In", "In", "In", "P", "P", "P", "P", "P", "P", "Al", "Al", "Al", "Al", "Al", "Al", "P", "P", "P", "P", "P", "P", "In", "In", "In", "In", "In", "In", "P", "P", "P", "P", "P", "P", "Al", "Al", "Al", "Al", "Al", "Al", "P", "P", "P", "P", "P", "P", "In", "In", "In", "In", "In", "In", "P", "P", "P", "P", "P", "P", "Al", "Al", "Al", "Al", "Al", "Al", "P", "P", "P", "P", "P", "P", "In", "In", "In", "In", "In", "In", "P", "P", "P", "P", "P", "P", "Al", "Al", "Al", "Al", "Al", "Al", "P", "P", "P", "P", "P", "P", "Gd", "Gd", "Gd", "Gd", "Gd", "Gd", "Gd", "Gd", "Si", "Si", "Si", "Si", "Si", "Si", "Si", "Si", "Gd", "Gd", "Gd", "Gd", "Gd", "Gd", "Gd", "Gd", "Si", "Si", "Si", "Si", "Si", "Si", "Si", "Si", "Gd", "Gd", "Gd", "Gd", "Gd", "Gd", "Gd", "Gd", "Si", "Si", "Si", "Si", "Si", "Si", "Si", "Si", "Gd", "Gd", "Gd", "Gd", "Gd", "Gd", "Gd", "Gd"], "cartesian_positions_angstrom": [[5.794, 0.258, -15.916], [1.808, 0.291, -15.889], [5.834, 6.336, -15.792], [1.807, 6.364, -15.78], [7.859, 7.888, -15.311], [3.838, 7.897, -15.307], [7.772, 1.684, -15.276], [3.762, 1.759, -15.185], [3.797, 4.782, -14.269], [7.856, 10.76, -14.272], [3.827, 10.775, -14.227], [7.776, 4.771, -14.136], [5.761, 1.398, -13.051], [1.647, 1.632, -13.05], [5.887, 7.892, -13.031], [1.946, 7.896, -12.966], [5.9, 10.688, -12.302], [1.842, 10.766, -12.263], [3.972, 6.218, -11.971], [7.975, 6.477, -11.959], [1.857, 4.495, -11.705], [7.178, 3.187, -11.727], [7.887, 11.742, -10.59], [6.08, 5.445, -10.308], [2.027, 2.079, -9.955], [5.876, 8.979, -9.918], [2.136, 9.404, -9.869], [5.804, 1.734, -9.812], [2.099, 6.541, -9.58], [7.985, 9.997, -8.439], [4.074, 10.057, -8.354], [7.987, 1.914, -8.326], [7.95, 6.003, -8.303], [4.217, 6.076, -8.252], [3.909, 2.172, -8.217], [4.003, 0.045, -7.053], [0.006, 4.003, -7.025], [8.016, 7.982, -7.006], [4.051, 8.07, -6.976], [8.013, 11.991, -6.994], [3.996, 4.151, -6.926], [5.998, -0.008, -5.71], [6.035, 4.004, -5.684], [6.045, 8.049, -5.671], [2.012, -0.019, -5.716], [1.98, 4.008, -5.678], [2.009, 8.034, -5.708], [6.018, 10.03, -4.14], [6.018, 2.006, -4.14], [6.018, 6.018, -4.14], [2.006, 10.03, -4.14], [2.006, 2.006, -4.14], [2.006, 6.018, -4.14], [0.0, 10.03, -2.588], [0.0, 2.006, -2.588], [0.0, 6.018, -2.588], [4.012, 10.03, -2.588], [4.012, 2.006, -2.588], [4.012, 6.018, -2.588], [0.0, 0.0, -1.294], [0.0, 4.012, -1.294], [0.0, 8.024, -1.294], [4.012, 12.035, -1.294], [4.012, 4.012, -1.294], [4.012, 8.024, -1.294], [6.018, 0.0, 0.0], [6.018, 4.012, 0.0], [6.018, 8.024, 0.0], [2.006, 0.0, 0.0], [2.006, 4.012, 0.0], [2.006, 8.024, 0.0], [6.018, 10.03, 1.552], [6.018, 2.006, 1.552], [6.018, 6.018, 1.552], [2.006, 10.03, 1.552], [2.006, 2.006, 1.552], [2.006, 6.018, 1.552], [0.0, 10.03, 3.104], [0.0, 2.006, 3.104], [0.0, 6.018, 3.104], [4.012, 10.03, 3.104], [4.012, 2.006, 3.104], [4.012, 6.018, 3.104], [0.0, 0.0, 4.398], [0.0, 4.012, 4.398], [0.0, 8.024, 4.398], [4.012, 12.035, 4.398], [4.012, 4.012, 4.398], [4.012, 8.024, 4.398], [6.018, -0.002, 5.711], [6.018, 3.993, 5.673], [6.018, 8.028, 5.672], [2.006, -0.003, 5.707], [2.006, 3.963, 5.695], [2.006, 8.056, 5.694], [6.014, 6.01, 7.179], [2.002, 6.01, 7.168], [6.012, 10.009, 7.26], [6.014, 2.018, 7.27], [2.001, 10.053, 7.301], [2.001, 1.971, 7.314], [4.006, 6.0, 8.717], [8.022, 6.0, 8.718], [8.01, 10.023, 8.846], [4.016, 10.026, 8.847], [8.01, 1.985, 8.862], [4.019, 1.987, 8.862], [4.017, 7.95, 10.029], [8.015, 7.95, 10.029], [8.017, 4.061, 10.051], [4.018, 4.061, 10.052], [7.317, 12.016, 10.094], [4.716, 12.017, 10.092], [2.006, 7.932, 11.451], [2.006, 4.096, 11.475], [6.018, 7.939, 11.461], [6.018, 4.093, 11.482], [8.021, -0.001, 12.365], [4.006, 0.001, 12.363], [4.007, 2.739, 12.93], [4.006, 9.28, 12.899], [0.003, 2.739, 12.931], [0.006, 9.278, 12.9], [2.007, 6.068, 13.721], [6.019, 6.068, 13.724], [2.005, 0.021, 14.228], [6.016, 0.013, 14.258], [2.006, 2.976, 15.122], [6.017, 2.969, 15.123], [2.005, 9.127, 15.126], [6.016, 9.124, 15.129], [4.015, 7.526, 15.47], [0.002, 7.526, 15.47], [4.007, 1.575, 15.826], [0.004, 1.575, 15.826], [4.011, 4.625, 16.638], [4.008, 10.587, 16.838], [-0.002, 4.625, 16.638], [0.003, 10.586, 16.838], [6.017, 7.582, 17.792], [6.016, 1.592, 17.948], [2.006, 7.582, 17.791], [2.004, 1.595, 17.95], [6.021, 4.582, 18.883], [6.02, 10.604, 18.98], [2.009, 4.583, 18.883], [2.008, 10.604, 18.982], [4.013, 6.058, 19.475], [4.01, 0.047, 19.575], [0.001, 6.058, 19.476], [-0.002, 0.047, 19.574], [4.01, 3.058, 20.619], [4.012, 9.04, 20.565], [8.02, 3.057, 20.619], [8.023, 9.04, 20.563], [6.02, 6.042, 21.704], [6.013, 0.043, 21.745], [2.007, 6.043, 21.704], [2.001, 0.043, 21.746], [6.017, 3.065, 22.824], [6.021, 9.076, 22.759], [2.002, 3.065, 22.822], [2.003, 9.076, 22.757], [4.02, 7.59, 23.335], [4.007, 1.578, 23.412], [0.006, 7.589, 23.339], [-0.009, 1.572, 23.412], [4.018, 4.602, 24.472], [4.007, 10.606, 24.426], [0.001, 4.598, 24.48], [-0.01, 10.612, 24.431], [6.033, 7.617, 25.518], [5.999, 1.574, 25.614], [2.019, 7.608, 25.514], [1.989, 1.572, 25.602]]}, "structure_relaxed_in_r2scan": {"lattice_angstrom": [[8.024, 0.0, 0.0], [0.0, 12.035, 0.0], [-3.822, -1.754, 42.636]], "species": ["Si", "Si", "Si", "Si", "Si", "Si", "Si", "Si", "Gd", "Gd", "Gd", "Gd", "Gd", "Gd", "Gd", "Gd", "P", "P", "P", "P", "In", "P", "Gd", "Gd", "In", "In", "In", "In", "In", "P", "P", "P", "P", "P", "P", "Al", "Al", "Al", "Al", "Al", "Al", "P", "P", "P", "P", "P", "P", "In", "In", "In", "In", "In", "In", "P", "P", "P", "P", "P", "P", "Al", "Al", "Al", "Al", "Al", "Al", "P", "P", "P", "P", "P", "P", "In", "In", "In", "In", "In", "In", "P", "P", "P", "P", "P", "P", "Al", "Al", "Al", "Al", "Al", "Al", "P", "P", "P", "P", "P", "P", "In", "In", "In", "In", "In", "In", "P", "P", "P", "P", "P", "P", "Al", "Al", "Al", "Al", "Al", "Al", "P", "P", "P", "P", "P", "P", "Gd", "Gd", "Gd", "Gd", "Gd", "Gd", "Gd", "Gd", "Si", "Si", "Si", "Si", "Si", "Si", "Si", "Si", "Gd", "Gd", "Gd", "Gd", "Gd", "Gd", "Gd", "Gd", "Si", "Si", "Si", "Si", "Si", "Si", "Si", "Si", "Gd", "Gd", "Gd", "Gd", "Gd", "Gd", "Gd", "Gd", "Si", "Si", "Si", "Si", "Si", "Si", "Si", "Si", "Gd", "Gd", "Gd", "Gd", "Gd", "Gd", "Gd", "Gd"], "cartesian_positions_angstrom": [[5.803, 0.251, -15.944], [1.816, 0.293, -15.918], [5.851, 6.332, -15.82], [1.818, 6.365, -15.811], [7.868, 7.866, -15.361], [3.849, 7.887, -15.36], [7.793, 1.667, -15.319], [3.758, 1.8, -15.206], [3.81, 4.765, -14.325], [7.888, 10.721, -14.308], [3.842, 10.776, -14.248], [7.817, 4.76, -14.173], [5.773, 1.395, -13.057], [1.631, 1.631, -13.043], [5.907, 7.874, -13.026], [1.958, 7.885, -12.951], [5.927, 10.682, -12.316], [1.848, 10.773, -12.264], [3.986, 6.2, -12.02], [7.977, 6.445, -11.963], [1.928, 4.468, -11.72], [7.286, 3.154, -11.742], [7.9, 11.795, -10.535], [6.096, 5.392, -10.294], [2.025, 2.128, -9.915], [5.86, 8.94, -9.93], [2.127, 9.35, -9.876], [5.748, 1.759, -9.848], [2.064, 6.441, -9.557], [7.978, 9.987, -8.444], [4.067, 10.044, -8.365], [7.943, 1.924, -8.334], [7.916, 6.02, -8.264], [4.218, 6.078, -8.25], [3.908, 2.141, -8.194], [4.003, 0.012, -7.041], [-0.014, 4.004, -7.012], [8.005, 7.989, -6.98], [4.041, 8.07, -6.976], [8.009, 11.995, -6.991], [3.997, 4.144, -6.922], [5.998, -0.011, -5.71], [6.025, 4.006, -5.675], [6.028, 8.051, -5.664], [2.005, -0.013, -5.716], [1.973, 4.01, -5.682], [2.006, 8.035, -5.703], [6.018, 10.03, -4.14], [6.018, 2.006, -4.14], [6.018, 6.018, -4.14], [2.006, 10.03, -4.14], [2.006, 2.006, -4.14], [2.006, 6.018, -4.14], [0.0, 10.03, -2.588], [0.0, 2.006, -2.588], [0.0, 6.018, -2.588], [4.012, 10.03, -2.588], [4.012, 2.006, -2.588], [4.012, 6.018, -2.588], [0.0, 0.0, -1.294], [0.0, 4.012, -1.294], [0.0, 8.024, -1.294], [4.012, 12.035, -1.294], [4.012, 4.012, -1.294], [4.012, 8.024, -1.294], [6.018, 0.0, 0.0], [6.018, 4.012, 0.0], [6.018, 8.024, 0.0], [2.006, 0.0, 0.0], [2.006, 4.012, 0.0], [2.006, 8.024, 0.0], [6.018, 10.03, 1.552], [6.018, 2.006, 1.552], [6.018, 6.018, 1.552], [2.006, 10.03, 1.552], [2.006, 2.006, 1.552], [2.006, 6.018, 1.552], [0.0, 10.03, 3.104], [0.0, 2.006, 3.104], [0.0, 6.018, 3.104], [4.012, 10.03, 3.104], [4.012, 2.006, 3.104], [4.012, 6.018, 3.104], [0.0, 0.0, 4.398], [0.0, 4.012, 4.398], [0.0, 8.024, 4.398], [4.012, 12.035, 4.398], [4.012, 4.012, 4.398], [4.012, 8.024, 4.398], [6.018, 0.0, 5.729], [6.018, 3.991, 5.671], [6.018, 8.036, 5.67], [2.006, 0.0, 5.717], [2.006, 3.963, 5.695], [2.006, 8.063, 5.693], [6.016, 6.013, 7.16], [2.004, 6.013, 7.149], [6.016, 9.998, 7.27], [6.016, 2.033, 7.279], [2.004, 10.051, 7.3], [2.004, 1.978, 7.313], [4.008, 6.01, 8.688], [8.023, 6.009, 8.688], [8.018, 10.021, 8.849], [4.013, 10.022, 8.849], [8.016, 2.007, 8.862], [4.016, 2.007, 8.863], [4.012, 7.941, 10.002], [8.017, 7.941, 10.002], [8.017, 4.089, 10.023], [4.012, 4.09, 10.023], [7.31, 12.026, 10.039], [4.721, 12.026, 10.039], [2.003, 7.903, 11.423], [2.003, 4.124, 11.448], [6.015, 7.912, 11.426], [6.015, 4.124, 11.452], [8.018, -0.012, 12.308], [4.012, -0.012, 12.308], [4.009, 2.7, 12.876], [4.007, 9.281, 12.856], [-0.003, 2.7, 12.878], [-0.001, 9.282, 12.856], [2.003, 6.062, 13.692], [6.015, 6.063, 13.702], [2.003, -0.009, 14.22], [6.014, -0.015, 14.254], [2.003, 3.008, 15.123], [6.014, 3.003, 15.127], [2.003, 9.1, 15.105], [6.015, 9.082, 15.111], [4.008, 7.504, 15.492], [-0.002, 7.506, 15.492], [4.004, 1.581, 15.807], [0.001, 1.583, 15.805], [4.008, 4.655, 16.657], [4.006, 10.606, 16.829], [-0.002, 4.654, 16.657], [-0.001, 10.607, 16.828], [6.015, 7.594, 17.804], [6.015, 1.614, 17.966], [2.004, 7.597, 17.803], [2.002, 1.615, 17.968], [6.016, 4.595, 18.931], [6.015, 10.607, 19.005], [2.004, 4.592, 18.931], [2.001, 10.603, 19.005], [4.009, 6.063, 19.498], [4.009, 0.048, 19.583], [-0.003, 6.062, 19.498], [-0.004, 0.053, 19.584], [4.011, 3.025, 20.65], [4.009, 9.03, 20.597], [8.02, 3.025, 20.648], [8.02, 9.029, 20.599], [6.017, 6.01, 21.751], [6.011, 0.018, 21.788], [2.007, 6.011, 21.748], [2.001, 0.017, 21.786], [6.017, 3.064, 22.872], [6.015, 9.072, 22.823], [2.002, 3.063, 22.868], [2.002, 9.072, 22.82], [4.017, 7.577, 23.377], [4.002, 1.585, 23.457], [0.004, 7.582, 23.377], [-0.01, 1.58, 23.46], [4.011, 4.613, 24.529], [4.001, 10.624, 24.489], [0.009, 4.617, 24.537], [-0.01, 10.635, 24.49], [6.032, 7.634, 25.596], [5.991, 1.597, 25.693], [2.019, 7.617, 25.59], [2.0, 1.593, 25.678]]}}, {"contact_face": "(100)", "contact_strains_percent": [-1.4, -2.0], "area_angstrom2": 64.4, "formula": "Al16Gd32In16P35Si24", "electron_barrier_eV": 1.03, "hole_barrier_eV": 1.2, "interface_energy_J_per_m2": -0.12, "rough_electron_barriers_at_the_semiconductors_upper_and_lower_faces_from_the_field_in_its_middle_eV": [1.09, 0.97], "k_mesh": [6, 2, 1], "largest_force_eV_per_angstrom": 0.075, "relaxation_settled": true, "thickest_mixed_layer_angstrom": 2.3, "contact_atoms": 56, "contact_atoms_over_3.6_angstrom_from_the_semiconductors": 42, "structure_from_the_learned_potential": {"lattice_angstrom": [[4.012, 4.012, 0.0], [-8.024, 8.024, 0.0], [1.43, -3.374, 43.096]], "species": ["Si", "Si", "Si", "Si", "Si", "Si", "Gd", "Gd", "Gd", "Gd", "Gd", "Gd", "P", "P", "P", "In", "In", "Gd", "In", "In", "P", "P", "P", "P", "Al", "Al", "Al", "Al", "P", "P", "P", "P", "In", "In", "In", "In", "P", "P", "P", "P", "Al", "Al", "Al", "Al", "P", "P", "P", "P", "In", "In", "In", "In", "P", "P", "P", "P", "Al", "Al", "Al", "Al", "P", "P", "P", "P", "In", "In", "In", "In", "P", "P", "P", "P", "Al", "Al", "Al", "Gd", "Al", "P", "P", "P", "P", "Gd", "Gd", "Gd", "Gd", "Gd", "Gd", "Si", "Si", "Si", "Si", "Si", "Si", "Gd", "Gd", "Gd", "Gd", "Gd", "Gd", "Si", "Si", "Si", "Si", "Si", "Si", "Gd", "Gd", "Gd", "Gd", "Gd", "Gd", "Si", "Si", "Si", "Si", "Si", "Si", "Gd", "Gd", "Gd", "Gd", "Gd", "Gd"], "cartesian_positions_angstrom": [[-4.985, 9.335, -15.649], [0.325, 4.035, -15.619], [-2.34, 6.646, -15.604], [0.695, 1.69, -14.949], [-4.682, 6.986, -14.936], [-2.021, 4.303, -14.888], [2.765, 3.756, -14.044], [0.011, 6.411, -13.898], [-2.604, 9.016, -13.937], [-5.93, 8.41, -12.698], [-0.498, 3.108, -12.663], [-3.329, 5.709, -12.657], [-3.974, 10.406, -12.116], [1.485, 5.086, -12.011], [-1.462, 7.655, -11.683], [0.965, 7.155, -10.548], [-5.841, 6.218, -10.252], [3.236, 4.124, -10.206], [-6.05, 9.347, -9.734], [-2.036, 5.837, -9.672], [-0.127, 1.981, -8.313], [-3.931, 10.049, -8.393], [0.101, 6.054, -8.348], [-4.119, 6.034, -8.254], [0.041, 3.979, -7.039], [-3.999, 8.057, -7.008], [-0.01, 8.034, -6.98], [0.015, 0.023, -6.947], [-2.01, 8.024, -5.694], [-5.994, 8.028, -5.696], [2.004, 3.997, -5.688], [-1.976, 4.022, -5.727], [-2.006, 6.018, -4.14], [-2.006, 10.03, -4.14], [2.006, 2.006, -4.14], [2.006, 6.018, -4.14], [0.0, 6.018, -2.588], [-4.012, 6.018, -2.588], [-4.012, 10.03, -2.588], [0.0, 2.006, -2.588], [0.0, 8.024, -1.294], [-4.012, 8.024, -1.294], [0.0, 0.0, -1.294], [0.0, 4.012, -1.294], [-2.006, 8.024, 0.0], [-6.018, 8.024, 0.0], [2.006, 4.012, 0.0], [-2.006, 4.012, 0.0], [-2.006, 6.018, 1.552], [-2.006, 10.03, 1.552], [2.006, 2.006, 1.552], [2.006, 6.018, 1.552], [0.0, 6.018, 3.104], [-4.012, 6.018, 3.104], [-4.012, 10.03, 3.104], [0.0, 2.006, 3.104], [0.0, 8.024, 4.398], [-4.012, 8.024, 4.398], [0.0, 0.0, 4.398], [0.0, 4.012, 4.398], [-1.986, 7.964, 5.685], [-6.031, 8.021, 5.69], [1.999, 4.023, 5.73], [-2.008, 4.047, 5.684], [-5.95, 5.975, 7.179], [-1.997, 2.07, 7.243], [1.945, 1.994, 7.278], [-2.004, 5.997, 7.318], [-3.967, 9.804, 8.61], [0.031, 6.079, 8.854], [-4.024, 5.986, 8.884], [-0.098, 2.21, 8.931], [-3.975, 8.025, 10.121], [0.837, 4.206, 10.128], [-0.138, 8.026, 10.182], [-3.997, 11.861, 10.371], [-1.053, 2.859, 11.28], [-2.043, 7.983, 11.499], [-5.732, 8.733, 11.544], [-3.0, 3.72, 12.278], [-0.688, 1.019, 12.686], [-1.132, 5.727, 12.988], [1.511, 2.952, 13.089], [-3.852, 8.389, 13.358], [-4.57, 4.96, 14.289], [-7.159, 7.703, 14.434], [-1.904, 2.414, 14.546], [0.117, 4.329, 15.405], [-2.589, 6.86, 15.423], [-5.25, 9.71, 15.505], [-2.878, 9.296, 16.081], [-0.269, 6.673, 16.099], [2.468, 4.003, 16.147], [-2.288, 4.596, 17.238], [-4.943, 7.263, 17.2], [0.412, 1.946, 17.246], [1.065, 5.29, 18.358], [-1.617, 7.939, 18.365], [-4.264, 10.618, 18.36], [-0.887, 3.32, 19.487], [-3.565, 5.989, 19.48], [-6.228, 8.661, 19.481], [-3.253, 3.631, 20.102], [-5.919, 6.302, 20.102], [-0.57, 0.956, 20.099], [-1.194, 5.684, 21.223], [-3.864, 8.359, 21.222], [1.485, 3.011, 21.217], [-1.862, 2.341, 22.361], [-4.535, 5.016, 22.368], [-7.209, 7.693, 22.364], [0.097, 4.293, 23.481], [-2.577, 6.972, 23.486], [-5.253, 9.65, 23.483], [-0.215, 6.65, 24.101], [-2.891, 9.339, 24.102], [2.454, 3.987, 24.101], [-2.268, 4.587, 25.216], [-4.945, 7.293, 25.23], [0.393, 1.928, 25.22], [1.069, 5.257, 26.374], [-1.587, 7.951, 26.341], [-4.28, 10.645, 26.355]]}, "structure_relaxed_in_r2scan": {"lattice_angstrom": [[4.012, 4.012, 0.0], [-8.024, 8.024, 0.0], [1.435, -3.372, 43.263]], "species": ["Si", "Si", "Si", "Si", "Si", "Si", "Gd", "Gd", "Gd", "Gd", "Gd", "Gd", "P", "P", "P", "In", "In", "Gd", "In", "In", "P", "P", "P", "P", "Al", "Al", "Al", "Al", "P", "P", "P", "P", "In", "In", "In", "In", "P", "P", "P", "P", "Al", "Al", "Al", "Al", "P", "P", "P", "P", "In", "In", "In", "In", "P", "P", "P", "P", "Al", "Al", "Al", "Al", "P", "P", "P", "P", "In", "In", "In", "In", "P", "P", "P", "P", "Al", "Al", "Al", "Gd", "Al", "P", "P", "P", "P", "Gd", "Gd", "Gd", "Gd", "Gd", "Gd", "Si", "Si", "Si", "Si", "Si", "Si", "Gd", "Gd", "Gd", "Gd", "Gd", "Gd", "Si", "Si", "Si", "Si", "Si", "Si", "Gd", "Gd", "Gd", "Gd", "Gd", "Gd", "Si", "Si", "Si", "Si", "Si", "Si", "Gd", "Gd", "Gd", "Gd", "Gd", "Gd"], "cartesian_positions_angstrom": [[-4.967, 9.345, -15.667], [0.324, 4.049, -15.646], [-2.367, 6.641, -15.62], [0.707, 1.7, -15.011], [-4.702, 6.996, -14.985], [-2.02, 4.3, -14.953], [2.778, 3.786, -14.04], [0.001, 6.438, -13.914], [-2.588, 9.017, -13.875], [-5.938, 8.427, -12.71], [-0.498, 3.151, -12.668], [-3.317, 5.7, -12.663], [-4.031, 10.422, -12.081], [1.472, 5.121, -12.016], [-1.447, 7.564, -11.658], [1.022, 7.168, -10.513], [-5.918, 6.241, -10.243], [3.139, 4.132, -10.166], [-6.057, 9.313, -9.722], [-2.002, 5.828, -9.661], [-0.112, 1.99, -8.274], [-3.932, 10.027, -8.36], [0.115, 6.05, -8.33], [-4.129, 6.022, -8.287], [0.052, 3.981, -7.019], [-4.003, 8.034, -7.011], [-0.009, 8.034, -6.982], [0.01, 0.012, -6.934], [-2.012, 8.022, -5.692], [-5.994, 8.025, -5.689], [2.01, 4.001, -5.674], [-1.978, 4.025, -5.719], [-2.006, 6.018, -4.14], [-2.006, 10.03, -4.14], [2.006, 2.006, -4.14], [2.006, 6.018, -4.14], [0.0, 6.018, -2.588], [-4.012, 6.018, -2.588], [-4.012, 10.03, -2.588], [0.0, 2.006, -2.588], [0.0, 8.024, -1.294], [-4.012, 8.024, -1.294], [0.0, 0.0, -1.294], [0.0, 4.012, -1.294], [-2.006, 8.024, 0.0], [-6.018, 8.024, 0.0], [2.006, 4.012, 0.0], [-2.006, 4.012, 0.0], [-2.006, 6.018, 1.552], [-2.006, 10.03, 1.552], [2.006, 2.006, 1.552], [2.006, 6.018, 1.552], [0.0, 6.018, 3.104], [-4.012, 6.018, 3.104], [-4.012, 10.03, 3.104], [0.0, 2.006, 3.104], [0.0, 8.024, 4.398], [-4.012, 8.024, 4.398], [0.0, 0.0, 4.398], [0.0, 4.012, 4.398], [-1.986, 7.962, 5.673], [-6.033, 8.011, 5.674], [1.998, 4.033, 5.726], [-2.007, 4.056, 5.678], [-5.94, 5.971, 7.168], [-2.018, 2.084, 7.24], [1.944, 1.989, 7.246], [-1.997, 6.005, 7.311], [-3.976, 9.741, 8.563], [0.03, 6.048, 8.851], [-4.022, 5.967, 8.862], [-0.09, 2.155, 8.893], [-3.98, 7.996, 10.099], [0.875, 4.155, 10.064], [-0.134, 8.012, 10.144], [-3.985, 11.774, 10.358], [-1.028, 2.86, 11.204], [-2.032, 7.996, 11.456], [-5.736, 8.767, 11.494], [-2.948, 3.754, 12.202], [-0.709, 1.054, 12.621], [-1.112, 5.769, 12.954], [1.524, 2.968, 13.071], [-3.853, 8.442, 13.33], [-4.576, 5.006, 14.167], [-7.162, 7.715, 14.364], [-1.895, 2.454, 14.51], [0.129, 4.36, 15.417], [-2.615, 6.888, 15.418], [-5.245, 9.712, 15.518], [-2.866, 9.313, 16.048], [-0.282, 6.71, 16.058], [2.48, 4.019, 16.109], [-2.29, 4.599, 17.24], [-4.962, 7.266, 17.219], [0.405, 1.949, 17.266], [1.046, 5.291, 18.351], [-1.626, 7.935, 18.363], [-4.27, 10.61, 18.353], [-0.885, 3.334, 19.523], [-3.565, 5.999, 19.524], [-6.228, 8.672, 19.524], [-3.258, 3.633, 20.103], [-5.926, 6.303, 20.105], [-0.574, 0.958, 20.097], [-1.187, 5.7, 21.279], [-3.858, 8.375, 21.28], [1.491, 3.026, 21.272], [-1.856, 2.353, 22.391], [-4.525, 5.029, 22.399], [-7.201, 7.712, 22.396], [0.086, 4.29, 23.573], [-2.581, 6.976, 23.574], [-5.256, 9.656, 23.577], [-0.212, 6.659, 24.157], [-2.883, 9.354, 24.145], [2.457, 3.999, 24.152], [-2.282, 4.586, 25.318], [-4.956, 7.283, 25.316], [0.386, 1.919, 25.325], [1.049, 5.254, 26.469], [-1.605, 7.958, 26.432], [-4.273, 10.637, 26.438]]}}], "notes_on_the_results": {"notes": ["in cells 1, 2 and 3 the two interfaces together are rich in the semiconductor's anions, as the search could choose among a face's endings and add atoms; a real contact with fewer to draw on could have another barrier", "in all of its cells the two crystals have mixed, so the interface isn't abrupt: the barrier there is that of the mixed layer found, and not of the contact's own crystal and face, and the interface energy includes the heat of that reaction, as far as this thin cell and short search let it go", "the search could add or remove atoms at the chemical potentials given, as if from a reservoir, and the interface energy includes what that gained; had the two crystals been their only source, with pure elements left over or the alloy's proportions shifted, the same cells would give 0.52 J/m², or less if those elements reacted in turn", "along (001) this ordered alloy is a stack of pure planes, and the search tried only three of each face's four endings, so which parent compound's layer meets the contact, and a surplus of up to a plane, may come from that limit or from only a slight preference"]}, "run_times": ["structure search with the learned potential PET-MAD, 3 runs (105 to 175 atoms): 531 to 815 s each on 16 vCPUs (AMD EPYC).", "r²SCAN relaxation in our DFT code, 3 runs (105 to 175 atoms): 169 to 805 s each on 16 vCPUs (AMD EPYC).", "r²SCAN single point in our DFT code, 3 runs (105 to 175 atoms): 284 to 634 s each on 16 vCPUs (AMD EPYC)."]}